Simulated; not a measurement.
{"formula": "MnSb2O4", "space_group": "P4_2/mbc", "property": "electronic permittivity and Born charges", "method": {"name": "HSE06 perturbation theory, with the ions held, on the structure from r²SCAN+U (U = 1.7 eV on Mn), in its magnetic order", "program": "dft", "known_error": "In our tests of HSE06 on 15 magnetic insulators, beside four in which it gave no value or didn't finish, the electronic permittivity was typically 6% from the measured one, and no crystal's mean error was much over 10%, except in two compounds of Eu, whose values were 20 and 51% too high."}, "notes": ["The indices and the reflectance, at normal incidence, hold well below the gap and above the vibrations, and the polarisability is by Clausius and Mossotti's relation. A single permittivity is a mean over directions, and the single index and the reflectance follow from the mean electronic permittivity. The principal indices are listed lowest first, and the birefringence is their spread.", "Tensors have x along a and y in the plane of a and b, and a Born tensor is that of the atom at its site's listed position, with a row for each direction of the field. An element's sites are numbered in the structure's order.", "The structure's stability wasn't tested in HSE06.", "The values leave out spin–orbit coupling.", "The remaining notes are on the crystal's structure and ground state.", "In our tests on oxides of divalent Mn or Ni, the gap in r²SCAN with a U was mostly too narrow, by up to 1.8 eV.", "r²SCAN+U can choose the wrong magnetic order, or give one to a crystal that really has none."], "caution": "Some of these results are doubtful; see the notes after them.", "values": {"electronic_permittivity": 4.22, "refractive_index": 2.05, "principal_refractive_indices": [2.027, 2.027, 2.106], "birefringence": 0.079, "reflectance_below_the_gap": 0.119, "electronic_polarisability_Å3_per_formula_unit": 14.2, "electronic_permittivity_tensor": [[4.11, 0, 0], [0, 4.11, 0], [0, 0, 4.43]], "born_charges_e": [{"site": "Mn", "mean": 2.54, "tensor": [[2.63, -0.2, 0], [-0.2, 2.63, 0], [0, 0, 2.35]]}, {"site": "Sb", "mean": 3.1, "tensor": [[2.54, -0.62, 0], [-0.53, 3.14, 0], [0, 0, 3.62]]}, {"site": "O1", "mean": -2.2, "tensor": [[-1.78, -0.18, 0.53], [-0.18, -1.78, -0.53], [1.09, -1.09, -3.06]]}, {"site": "O2", "mean": -2.17, "tensor": [[-1.54, 0.62, 0], [0.09, -3.22, 0], [0, 0, -1.73]]}]}, "structure": {"cell": {"a": 8.763, "c": 6.007}, "sites": [["Mn", "4d", 0, 0.5, 0.25], ["Sb", "8h", 0.1676, 0.18, 0], ["O", "8g", 0.18, 0.68, 0.25], ["O", "8h", 0.1438, 0.3999, 0]], "relaxed_in": "r²SCAN+U (U = 1.7 eV on Mn)", "starting_structure": "a calculated one from the Materials Project"}, "ground_state": {"method": "r²SCAN+U", "program": "dft", "energy_above_hull_meV_per_atom": 0, "magnetic_order": "antiferromagnetic"}, "notes_on_the_results": {"notes": ["The field's k-mesh was a little too coarse. So HSE06's response is corrected by half of the change that PBEsol+U shows from that mesh to a converged one, since HSE06's electronic permittivity changed by about that share in our tests. Uncorrected, the mean electronic permittivity is 4.15."]}, "run_times": {"this_property": ["HSE06 single point (28 atoms, 8 k-points, spin-polarised): 68 s on 16 vCPUs (AMD EPYC).", "HSE06 DFPT permittivity and Born charges with their ground state (28 atoms, 8 k-points, spin-polarised): 17 min on 32 vCPUs (AMD EPYC).", "PBEsol+U single point (28 atoms, 24 k-points, spin-polarised): 31 s on 4 vCPUs (AMD EPYC).", "PBEsol+U single point (28 atoms, 90 k-points, spin-polarised): 30 s on 16 vCPUs (AMD EPYC).", "PBEsol+U single point with band energies, 2 runs (28 atoms, 90 k-points, spin-polarised): 51 s (bands at 22 k-points) and 66 s (bands at 59 k-points) on 16 vCPUs.", "PBEsol+U DFPT permittivity and Born charges with their ground state, 2 runs (28 atoms, spin-polarised): 2.1 min (8 k-points) and 4.8 min (45 k-points, 96-point k-mesh for the field's response in a reduced basis) on 16 vCPUs (AMD EPYC).", "Together these used 12 vCPU-hours."]}}